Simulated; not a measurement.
{"material": "amorphous C₈₃Si₁₇ at 2.499 g/cm³", "nominal_atomic_percent": {"C": 83.0, "Si": 17.0}, "how_its_cells_were_made": "Learned potentials (NEPs) cooled 6 melts of about 100 atoms (starting temperature 4100 to 4800 K) at 36 to 670 K/ps, at the stated density. Of several coolings of each, the amorphous one of lowest energy was annealed by the learned potential PET-MAD. The amorphous ones were 5 from NEP89. VASP, in r²SCAN+rVV10 without spin, then relaxed each glass's atoms at 0 K. Springs hindered gas molecules from forming while it was hot. The density is an input. So fast a quench leaves far more dangling bonds than a real film has, and the composition may really crystallise or unmix.", "remarks": ["Some of these results are doubtful; see the notes after them."], "cell": "Number 5 of 5. One cell's values scatter about the glass's.", "atoms_in_the_cell": {"C": 83, "Si": 17}, "structure": {"method": "A learned potential's quench, last relaxed in r²SCAN+rVV10 by our DFT code.", "cubic_cell_side_angstrom": 9.932, "positions_angstrom": {"C": [[3.2, 1.38, 0.83], [3.04, 1.22, 5.2], [6.0, 9.75, 3.95], [9.15, 8.78, 3.19], [2.51, 0.04, 4.65], [8.65, 5.58, 9.84], [1.42, 3.05, 0.91], [0.65, 1.2, 4.06], [0.26, 0.9, 1.67], [7.76, 0.35, 1.66], [5.52, 1.36, 1.75], [6.37, 6.4, 6.45], [4.85, 9.32, 8.48], [7.38, 5.85, 7.24], [8.38, 0.24, 3.17], [8.63, 6.77, 9.17], [0.99, 8.75, 0.45], [1.15, 0.38, 8.38], [7.36, 0.5, 4.4], [1.97, 5.11, 9.67], [1.26, 9.89, 4.12], [3.41, 7.68, 4.3], [3.6, 9.16, 4.11], [1.81, 9.18, 9.14], [6.97, 1.65, 1.46], [7.72, 8.56, 6.19], [3.85, 7.44, 5.69], [1.35, 7.53, 3.02], [6.36, 2.15, 6.75], [9.07, 0.25, 0.94], [2.21, 2.2, 9.86], [8.44, 8.04, 9.92], [3.84, 9.87, 2.76], [6.47, 7.78, 5.86], [4.37, 0.97, 5.58], [1.71, 6.49, 9.44], [3.2, 8.03, 6.94], [8.42, 7.64, 3.39], [8.36, 6.79, 7.75], [2.84, 0.26, 1.75], [1.24, 4.78, 3.41], [0.12, 9.85, 7.41], [4.37, 3.29, 6.17], [1.2, 2.44, 4.4], [8.02, 9.86, 5.73], [5.21, 5.59, 6.31], [9.16, 4.11, 4.75], [1.28, 1.65, 8.82], [5.33, 4.23, 6.56], [4.98, 2.0, 6.25], [6.17, 9.64, 8.8], [2.16, 6.96, 3.97], [8.98, 0.74, 6.7], [5.15, 5.0, 2.98], [7.46, 4.47, 7.56], [3.2, 3.64, 5.49], [5.08, 8.42, 5.98], [8.5, 6.14, 3.22], [2.99, 5.06, 5.28], [8.69, 7.92, 7.0], [4.86, 9.59, 4.99], [0.83, 8.92, 3.04], [9.53, 1.26, 3.08], [9.54, 2.78, 2.69], [1.28, 7.26, 0.61], [4.5, 1.93, 0.93], [6.47, 3.62, 7.06], [9.39, 2.17, 6.43], [8.31, 5.1, 4.23], [4.36, 8.72, 7.28], [0.4, 3.59, 3.83], [2.43, 2.5, 5.07], [2.04, 5.57, 4.29], [1.54, 4.5, 0.93], [9.42, 8.97, 0.35], [0.04, 8.48, 7.31], [5.17, 0.41, 2.75], [1.25, 5.29, 2.07], [0.5, 2.38, 1.58], [1.2, 6.7, 1.89], [3.96, 5.97, 5.8], [8.73, 2.95, 5.51], [1.33, 9.69, 1.71]], "Si": [[8.7, 4.02, 8.87], [5.03, 3.34, 9.71], [2.81, 3.7, 8.71], [6.61, 7.9, 3.9], [7.89, 5.46, 1.54], [5.53, 5.22, 1.18], [4.91, 7.51, 0.96], [1.67, 7.73, 7.99], [7.26, 0.9, 7.84], [0.59, 3.0, 7.74], [6.51, 4.25, 3.92], [7.78, 3.23, 2.23], [3.55, 9.13, 9.8], [7.2, 2.38, 9.64], [7.11, 2.3, 4.98], [6.85, 8.86, 0.5], [4.78, 6.77, 3.17]]}}, "density": {"method": "It's an input.", "g_per_cm3": 2.5}, "pressure": {"method": "The static pressure at that density, in r²SCAN+rVV10 by our DFT code.", "known_error": "It was within 1.5 GPa of VASP's in 19 films. It depends on the quench, and isn't a prediction of a deposited film's stress.", "gpa": -0.6}, "thermal_conductivity": {"method": "Calculated by the harmonic theory of Allen and Feldman, in r²SCAN+rVV10 without spin, by our plane-wave PAW DFT code. That relaxed the cell's atoms again at its volume, to 0.003 eV/Å, and found its force constants by perturbation theory, at 500 eV and the k-point (¼, ¼, ¼). They were interpolated to 4×4×4 wavevectors. The long-ranged forces of the Born charges are left out in this cell, where the filled and empty levels at that k-point, which may be a defect's, lie within 0.5 eV, and the levels there are smeared by 0.05 eV. A mode's diffusivity sums its couplings to the others by the heat flux, and we gave that sum's delta function a Gaussian's standard deviation of 2.4 meV, which is four spacings of the lower half of the modes. The modes have Bose–Einstein statistics, and the structure is frozen at every temperature. Anharmonicity, the long free paths of sound waves, any electrons' heat and a film's interfaces are left out.", "known_error": "It failed its check, and can read far too low. For 17 films of silicon nitride, silicon and carbon at room temperature, it gave a median 0.7 of the measured value, and 0.4 to 1.0 for eight in ten. It told them apart no better than one constant does. Hydrogenated silicon came out at a third of the measured value, and a bulk diamond-like carbon at under a tenth. Three carbon films read 0.8 to 1.5 at room temperature, and 0.4 to 0.9 at 100 K.", "cautions": ["Some of these results are doubtful; see the notes after them."], "at_300_k_w_per_m_k": 1.35, "along_x_y_and_z_at_300_k_w_per_m_k": [1.28, 1.82, 0.938], "by_temperature_w_per_m_k": {"100 K": 0.398, "150 K": 0.683, "200 K": 0.943, "250 K": 1.16, "300 K": 1.35, "400 K": 1.61, "500 K": 1.78, "600 K": 1.9}, "notes_on_the_results": {"cautions": ["In this cell, halving or doubling the Gaussian changes the value at 100 K by 17%."]}}, "notes_on_the_results": {"remarks": ["1 of the 6 melts ended with crystallites or stacked layers, and is left out."]}, "run_times": ["r²SCAN+rVV10 relaxation, perturbation theory and Allen–Feldman sums in our DFT code (100 atoms): 366 s on 16 vCPUs (AMD EPYC)."]}